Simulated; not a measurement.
{"formula": "BaIn(BO3)F2", "space_group": "P6_3/m", "property": "relaxed structure and formation energy", "method": {"name": "r²SCAN", "program": "dft", "known_error": "On oxides and halides in our tests, it missed measured formation enthalpies by 0.07 eV per atom and volumes by 1% on average. Its competing phases and elements may have used any of our builds. Put on one zero, their energies agreed within 0.13 meV per atom in nine of ten, but about one magnetic run in fifty ended in another state."}, "notes": ["A learned potential took the relaxation's first steps, and DFT finished it. No distortion of lower symmetry was looked for, except any that an order of spins or orbitals brings, so the crystal may be unstable against one.", "The hull is built from a list of measured and predicted phases of these elements, in the same method. Most of those were relaxed by a learned potential and then loosely by DFT, which in a few left the potential's cell as it was.", "Our list of phases has no other structure of this formula, so none was compared.", "The gap in r²SCAN is typically 20 to 30% too narrow, by our tests."], "structure": {"cell": {"a": 5.022, "c": 9.76}, "sites": [["Ba", "2b", 0, 0, 0], ["In", "2c", "1/3", "2/3", 0.25], ["B", "2d", "2/3", "1/3", 0.25], ["O", "6h", 0.3673, 0.0962, 0.25], ["F", "4f", "1/3", "2/3", 0.0336]], "relaxed_in": "r²SCAN", "before_relaxation": {"source": "a calculated one from the Open Quantum Materials Database", "space_group": "P6_3/m", "cell": {"a": 4.955, "c": 9.519}, "sites": [["Ba", "2b", 0, 0, 0], ["In", "2c", "1/3", "2/3", 0.25], ["B", "2d", "2/3", "1/3", 0.25], ["O", "6h", 0.3603, 0.0994, 0.25], ["F", "4f", "1/3", "2/3", 0.0273]]}}, "values": {"formation_energy_eV_per_atom": -2.933, "energy_above_hull_meV_per_atom": 66, "cohesive_energy_eV_per_atom": 5.55, "band_gap_eV": 4.42, "gap_is_direct": false, "least_direct_gap_eV": 4.88, "density_g_per_cm3": 5.44, "volume_Å3_per_atom": 13.32, "magnetic_order": "none", "dimensions_of_bonding": 3, "is_polar": false, "nearest_neighbours_Å": {"B–O": 1.37, "In–O": 2.08, "In–F": 2.11, "Ba–F": 2.92}, "neighbours": {"Ba": "6 F at 2.92 Å and 6 O at 2.95 Å", "In": "3 O at 2.08 Å and 2 F at 2.11 Å [InO₃F₂ trigonal bipyramid]", "B": "3 O at 1.37 Å", "O": "1 B at 1.37 Å, 1 In at 2.08 Å (B–O–In 113°) and 2 Ba at 2.95 Å", "F": "1 In at 2.11 Å and 3 Ba at 2.92 Å"}, "shortest_distances_of_other_pairs_Å": {"Ba–In": 3.79}, "lowest_mixture_of_other_formulas": [{"formula": "InBO3", "space_group": "R-3c", "share_of_atoms": 0.625, "formation_energy_eV_per_atom": -2.287, "structure_is_from": "the Materials Project"}, {"formula": "BaF2", "space_group": "Fm-3m", "share_of_atoms": 0.375, "formation_energy_eV_per_atom": -4.183, "structure_is_from": "the Materials Project"}], "energy_above_that_mixture_meV_per_atom": 66}, "notes_on_the_results": {"notes": ["Through its 6 O and 6 F, Ba shares faces with 2 Ba, edges with 6 Ba and 6 In, and corners with 6 B. Through its 3 O and 2 F, In shares edges with 6 Ba, and corners with 3 B. Through its 3 O, B shares corners with 6 Ba and 3 In.", "The formation energy is relative to bcc Ba, tetragonal In, α-rhombohedral B, O₂ molecules and F₂ molecules.", "No moments survive from a start with parallel spins.", "The band gap is indirect, from M to Γ. The least direct gap lies at Γ."]}, "run_times": {"relaxation_and_ground_state": ["The learned potential PET-MAD, first guess at the structure, which DFT may not use (16 atoms): 15 s on 4 vCPUs (AMD EPYC).", "r²SCAN single point, 2 runs (16 atoms): 13 s (75 k-points, spin-polarised) and 14 s (256 k-points) on 4 vCPUs (AMD EPYC).", "r²SCAN relaxation (16 atoms, 75 k-points, 5 steps): 13 s on 4 vCPUs (AMD EPYC).", "r²SCAN single point with band energies (16 atoms, 75 k-points, bands at 60 k-points): 8 s on 16 vCPUs (AMD EPYC).", "r²SCAN single point with band energies (16 atoms, 75 k-points, bands at 38 k-points): 16 s on 4 vCPUs (AMD EPYC).", "Together these used 6.9 vCPU-minutes."]}}